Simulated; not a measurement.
{"formula": "Hf3AuN", "space_group": "Cmcm", "property": "plasma frequency and Fermi velocity", "method": {"name": "r²SCAN", "program": "The DFT code and BoltzTraP2 26.3.1", "known_error": "In our tests on 28 metals, its plasma frequencies missed the measured ones by 13% in the median and were mostly too high, most of all in the magnets Fe and FeSn, at 1.7 and 2.6 times the measured."}, "notes": ["BoltzTraP2 interpolated the bands from 551 irreducible k-points. The sums over the Fermi surface are at 300 K, without spin–orbit coupling. The plasma frequency is Drude's, unscreened. All electrons are taken to have one mean free path λ, which isn't calculated. Correlations that make electrons heavier are left out."], "values": {"plasma_frequency_eV": 3.46, "rms_fermi_velocity_1e5_m_per_s": 3.76, "resistivity_times_mean_free_path_1e-16_ohm_m2": 16.6, "lowest_plasma_frequency_eV": 2.75, "highest_plasma_frequency_eV": 4.31, "resistivity_times_mean_free_path_along_best_axis_1e-16_ohm_m2": 11.9, "resistivity_times_mean_free_path_along_worst_axis_1e-16_ohm_m2": 26.6}, "structure": {"cell": {"a": 3.327, "b": 11.367, "c": 8.905}, "sites": [["Hf", "4c", 0, 0.0455, 0.25], ["Hf", "8f", 0, 0.3728, 0.0471], ["Au", "4c", 0, 0.7504, 0.25], ["N", "4a", 0, 0, 0]], "relaxed_in": "r²SCAN", "starting_structure": "a calculated one from the Alexandria database"}, "ground_state": {"method": "r²SCAN", "program": "dft", "energy_above_hull_meV_per_atom": 0, "magnetic_order": "none"}, "notes_on_the_results": {"notes": ["The plasma frequency is 4.31 eV along a, 3.13 along c and 2.75 along b, with a root mean square of 3.46. On their own k-mesh, these sums have 0.55 states per eV and atom at the Fermi level.", "The resistivity times λ is 11.9 × 10⁻¹⁶ Ω m² along a, 17.1 along c and 26.6 along b, with a harmonic mean of 16.6."]}, "run_times": {"this_property": ["r²SCAN single point with band energies, 5 runs (10 atoms, 288 k-points): from 11 s (bands at 88 k-points) to 23 s (bands at 320 k-points) on 16 vCPUs (AMD EPYC), summing to 73 s.", "BoltzTraP2, band interpolation and Boltzmann transport, 3 runs (10 atoms, 7 bands): from 3 s (88 irreducible k-points) to 4 s (551 irreducible k-points) on 4 vCPUs (AMD EPYC), summing to 11 s.", "Together these used 20 vCPU-minutes."]}}